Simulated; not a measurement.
{"formula": "La4O4Se3", "space_group": "Amm2", "property": "Bader charges", "method": {"name": "r²SCAN, with Bader's analysis of the density", "program": "our DFT code", "known_error": "In our tests on over 100 crystals, our DFT code's and VASP's mean charges of an element differed by 0.01 e in the median, and by about 0.3 e at most, in perchlorates, where our DFT code's match a calculation with all the electrons."}, "notes": ["Sites are numbered by element in the order of the structure's list, and are given only where an element's atoms differ by 0.05 e or more.", "A Bader charge is not an oxidation state: in a salt it's usually smaller, and in an alloy it also counts how the atoms share the space.", "Our own script averages the atoms' charges, and gives any maximum of the density on a bond between two like atoms of a non-metal or metalloid to those atoms.", "The remaining notes are on the crystal's structure and ground state.", "The gap in r²SCAN is typically 20 to 30% too narrow, by our tests."], "values": {"mean_charges_e": {"La": 2.05, "O": -1.36, "Se": -0.92}, "charges_of_unlike_sites_e": {"Se1": -1.2, "Se2": -0.77}, "mean_basin_volumes_Å3": {"La": 19.9, "O": 14.6, "Se": 31.7}}, "structure": {"cell": {"a": 8.571, "b": 4.107, "c": 13.245}, "sites": [["La", "2a", 0, 0, 0], ["La", "2b", 0.5, 0, 0.0174], ["La", "4c", 0.2368, 0, 0.6844], ["O", "2a", 0, 0, 0.5864], ["O", "2b", 0.5, 0, 0.6148], ["O", "4c", 0.244, 0, 0.0892], ["Se", "2a", 0, 0, 0.3106], ["Se", "4c", 0.3548, 0, 0.3569]], "relaxed_in": "r²SCAN", "starting_structure": "a measured one from the Crystallography Open Database"}, "ground_state": {"method": "r²SCAN", "program": "our DFT code", "energy_above_hull_meV_per_atom": 0, "magnetic_order": "none"}, "run_times": {"this_property": ["Our DFT code, r²SCAN single point with Bader charges (11 atoms, 162 k-points): 15 s on 4 vCPUs (AMD EPYC)."]}}